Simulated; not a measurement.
{"formula": "CsNa2Bi", "space_group": "P-3m1", "property": "Bader charges", "method": {"name": "r²SCAN+rVV10, with Bader's analysis of the density", "program": "our DFT code", "known_error": "In our tests on over 100 crystals, our DFT code's and VASP's mean charges of an element differed by 0.01 e in the median, and by about 0.3 e at most, in perchlorates, where our DFT code's match a calculation with all the electrons."}, "notes": ["A Bader charge is not an oxidation state: in a salt it's usually smaller, and in an alloy it also counts how the atoms share the space.", "Our own script averages the atoms' charges, and gives any maximum of the density on a bond between two like atoms of a non-metal or metalloid to those atoms.", "The values leave out spin–orbit coupling.", "The remaining notes are on the crystal's structure and ground state.", "Without spin–orbit coupling, the gap in r²SCAN+rVV10 of a compound of Pb, Bi or Po can be far wider than the real one, as it is in PbTe and Bi₂Te₃.", "With spin–orbit coupling a gap in r²SCAN+rVV10 is usually too narrow, so it needn't be nearer the real one than the gap without."], "values": {"mean_charges_e": {"Cs": 0.61, "Na": 0.76, "Bi": -2.14}, "mean_basin_volumes_Å3": {"Cs": 43.9, "Na": 13.0, "Bi": 80.2}}, "structure": {"cell": {"a": 5.578, "c": 11.332}, "sites": [["Cs", "2d", "1/3", "2/3", 0.1001], ["Na", "2c", 0, 0, 0.3192], ["Na", "2d", "1/3", "2/3", 0.429], ["Bi", "2d", "1/3", "2/3", 0.7108]], "relaxed_in": "r²SCAN+rVV10", "starting_structure": "a guess, made by putting other elements into another crystal's structure, and relaxing or resizing it with learned potentials"}, "ground_state": {"method": "r²SCAN+rVV10", "program": "our DFT code", "energy_above_hull_meV_per_atom": 5, "magnetic_order": "none"}, "run_times": {"this_property": ["Our DFT code, r²SCAN+rVV10 single point with Bader charges (8 atoms, 196 k-points): 26 s on 4 vCPUs (Intel Xeon)."]}}